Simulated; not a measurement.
{"title": "On fluorinated anatase TiO₂(101), with 10.3 F per nm², one Ti atom takes 3 hfac in exchange for the surface's halide", "sort": "ligand exchange", "process": "A model of a step in thermal atomic layer etching. Materials and reagents are varied systematically, so this pair needn't be a known or workable etch.", "surface": "fluorinated anatase TiO₂(101), with 10.3 F per nm². The reacting atom is one of the top Ti atoms, chosen for its bonds to F. It starts with 4 O and 2 F as neighbours, of which 1 F is terminal.", "notation": "Each energy is that of its equation's right side less the left, so it's negative where energy is released. What isn't in square brackets is a gas. hfac is hexafluoroacetylacetonate.", "series": [{"series": "On fluorides and fluorinated surfaces, a metal atom takes 3 hfac in exchange for the surface's halide", "what_changes": "the surface", "here": "fluorinated anatase TiO₂(101), with 10.3 F per nm²"}, {"series": "On fluorinated anatase TiO₂(101), with 10.3 F per nm², one Ti atom takes 3 of an anionic ligand in exchange for the surface's halide", "what_changes": "the ligand", "here": "hfac"}, {"series": "On fluorinated anatase TiO₂(101), with 10.3 F per nm², one Ti atom takes one hfac after another", "what_changes": "their number", "here": 3}], "method": {"slab": "The slab was cut from the bulk crystal, with 4 corrugated layers, of which the lowest is held. Some of the top layer's O were each exchanged for two F, at places that were sought with the learned potential PET-MAD and ranked in r²SCAN+rVV10. Its back has the same ending, which is held too. For this record DFT relaxed all but the 42 held atoms of the slab's 156 (Ti₄₈O₈₄F₂₄), in a periodic cell of 11.33 by 10.25 Å at 90° (1.16 nm²) that is 35 Å high.", "dft": "Plane-wave PAW DFT in our DFT code, with a cutoff of 570 eV (around which the plane waves fade out), a 2×2 mesh of k-points shifted from Γ by 0.5 and 0.5 of a step, Gaussian smearing of 0.02 eV and a dipole correction. Each gas is one molecule in a box, at the same cutoff. Structures were converged on r²SCAN+rVV10's own forces, to 0.03 eV/Å unless a doubt says otherwise, by our optimiser, in which a learned potential only chooses the next point. Each energy is then a single point with a search for lower electronic states, magnetic ones included. The values in HSE06-D3(BJ), rev-vdW-DF2, RPBE and ωB97M-V are such single points on r²SCAN+rVV10's structures, and not those methods' own minima or saddles. RPBE has no dispersion term, so can put a state that dispersion binds, as it does a large adsorbed molecule, far too high.", "search": "Each changed surface was searched with the potential PET-MAD-S 1.6, learned from r²SCAN without spin, with D3(BJ) added, in 480 to 576 relaxations from random starts, short hot dynamics, ligands placed anew and hops of anions. Only forms in which every ligand is whole and bonded to the reacting atom, and no other metal atom has moved by over 1.6 Å, were counted. Those counts include a deeper search, from new starts and with more moves of anions, for the surface with 2 hfac on its Ti atom and 2 F fewer, the surface with 3 hfac on its Ti atom and 3 F fewer and the surface without its Ti atom and 4 F. The vacancy was also searched without the limit on moves, which found nothing over 0.1 eV below the given form. More starts were then made from these states' forms and their relatives' (with other ligands, or more or fewer, on this slab or a like one), and most were first relaxed and ranked with a second learned potential. Such a start led DFT to the given form of [the surface with 2 hfac on its Ti atom and 2 F fewer], [the surface with 3 hfac on its Ti atom and 3 F fewer] and [the surface without its Ti atom and 4 F]. This record's counts and times leave out that ranking, and the starts that weren't kept. Molecules' shapes and spins were searched with the learned potential OrbMol-v2. DFT relaxed the lowest one or few of each, and its own lowest is given. A lower form may exist."}, "known_errors": ["This sort missed our check against the temperatures at which chlorosilanes and TiCl₄ begin to etch fluoride powders, which tests only an order. Over 17 cases, the energy of an atom's whole removal from one flat face in r²SCAN+rVV10 put 28 of 38 like pairs (74%) in the measured order, where the mark was 75% and chance gives 50%. Those cases rest on seven slabs, and no other ligand or sort of surface was tested.", "A search with twice the effort and another seed led DFT to a form of one of the changed surfaces over 0.1 eV lower in 11 of 46 repeated cases (by up to 1.33 eV). Those repeats were made without any deeper search. On halides, slabs with 1.5 to 2.1 times the atoms changed 12 cases' energies by 0.076 eV on average (2.1% of their mean size), and by at most 0.22. VASP, on the same structures and where it found the same total moments, changed 26 cases' energies by 0.035 eV on average (1.3% of their mean size), and by at most 0.18. A finer k-mesh changed 24 cases' energies by 0.007 eV on average (0.2% of their mean size), and by at most 0.08.", "With two or more ligands on the atom, one search alone can miss a far lower form. ", "Molecules and crystals passed our check of the changes between like cases, against measured or tabulated enthalpies, which include the vibrations that these energies lack. r²SCAN+rVV10's mean errors, with their shares of the enthalpies' mean size, were 0.17 eV (5%) for 19 sublimations of halides, 0.10 eV (9%) for 13 gaseous dimers and adducts, 0.31 eV (33%) for 9 gas reactions that each exchange two to four F for Cl (half of it from InF₃ alone) and 0.33 eV (35%) for 4 reactions that form gaseous acetylacetonates. In the first two groups its values mostly lie above the enthalpies. On r²SCAN+rVV10's structures the four shares were 4, 8, 50 and 52% in HSE06-D3(BJ); 11, 10, 39 and 46% in rev-vdW-DF2; 43, 42, 41 and 53% in RPBE; 4, 5, 35 and 24% in ωB97M-V.", "Energies are electronic ones, extrapolated to no smearing, with no zero-point, thermal or entropy terms and no spin–orbit coupling. They hold for this slab and coverage, and the slab's size wasn't varied for this case.", "These are differences between minima. No barrier was calculated, nor any decomposition of the ligands, and each gas is the one written molecule, though some would condense or form larger ones."], "doubts": ["Some of these results are doubtful; see the notes after them."], "values": [{"quantity": "energy to take up the last ligand from its acid", "definition": "[the surface with 2 hfac on its Ti atom and 2 F fewer] + Hhfac → [the surface with 3 hfac on its Ti atom and 3 F fewer] + HF", "eV": {"r²SCAN+rVV10": 0.31, "HSE06-D3(BJ)": 0.42, "rev-vdW-DF2": 0.36, "RPBE": 0.99, "ωB97M-V": 0.23}, "agreement": "The 4 methods with dispersion agree on the sign, and span 0.19 eV, or 61% of r²SCAN+rVV10's value. RPBE, without dispersion, has the same sign as r²SCAN+rVV10."}, {"quantity": "energy for the atom to leave with its ligands", "definition": "[the surface with 3 hfac on its Ti atom and 3 F fewer] → [the surface without its Ti atom and 4 F] + TiF(hfac)₃", "eV": {"r²SCAN+rVV10": 3.09, "HSE06-D3(BJ)": 2.91, "rev-vdW-DF2": 2.27, "RPBE": -0.79, "ωB97M-V": 3.16}, "agreement": "The 4 methods with dispersion agree on the sign, and span 0.89 eV, or 29% of r²SCAN+rVV10's value. RPBE, without dispersion, has the opposite sign to r²SCAN+rVV10."}, {"quantity": "energy for the atom to leave as its plain halide", "definition": "[the starting surface] → [the surface without its Ti atom and 4 F] + TiF₄", "eV": {"r²SCAN+rVV10": 3.5, "HSE06-D3(BJ)": 3.53, "rev-vdW-DF2": 2.78, "RPBE": 1.11, "ωB97M-V": 3.47}, "agreement": "The 4 methods with dispersion agree on the sign, and span 0.75 eV, or 21% of r²SCAN+rVV10's value. RPBE, without dispersion, has the same sign as r²SCAN+rVV10."}, {"quantity": "energy of the whole removal from this site", "definition": "[the starting surface] + 3 Hhfac → [the surface without its Ti atom and 4 F] + TiF(hfac)₃ + 3 HF", "eV": {"r²SCAN+rVV10": 3.9, "HSE06-D3(BJ)": 4.14, "rev-vdW-DF2": 3.45, "RPBE": 2.93, "ωB97M-V": 3.92}, "agreement": "The 4 methods with dispersion agree on the sign, and span 0.69 eV, or 18% of r²SCAN+rVV10's value. RPBE, without dispersion, has the same sign as r²SCAN+rVV10."}], "notes": ["In the search for the surface with 2 hfac on its Ti atom and 2 F fewer, the learned potential met a form 0.14 eV below the given one, in which a ligand was no longer bonded to the reacting atom, and which DFT didn't calculate. That form was passed over, so the state may be metastable.", "With 2 hfac, a ligand is mainly bonded to a neighbouring Ti atom.", "With 3 hfac, 1 of the surface's own O has changed site. That state's energy includes this, on which the methods can differ much.", "With 3 hfac, the Ti atom has moved 2.9 Å from its site, and is already partly removed.", "Around the vacancy, 1 of the surface's own O has changed site. That state's energy includes this, on which the methods can differ much."], "states": {"about": "All of these are r²SCAN+rVV10's, unless a key names another method. An atom's number is its place in the cell, and a bonded neighbour is any atom within about 1.3 times the sum of the covalent radii. A slab's gap and edges are those of the whole thin slab at its k-points, surface states and underside included, so they aren't the material's own. Those points omit Γ, so they can overstate even the slab's gap, and serve only to compare states. Where a molecule has no bound empty level, its LUMO is a state of its box. The dipole is the whole cell's, and is positive where its positive end is on top. Numbers differ from state to state. Positions are those of the reacting atom, its ligands and their bonded neighbours, or of the atoms around a vacancy, with the vacuum along +z.", "each": [{"state": "the starting surface", "formula": "Ti₄₈O₈₄F₂₄", "bonded_neighbours_Å": {"Ti144": "F156 1.75, F150 1.99, O138 1.93, O137 1.93, O131 1.97, O118 2.07"}, "bonds_that_tie_it_to_the_surface_Å": {"Ti144": [1.93, 1.93, 1.97, 1.99, 2.07]}, "bader_charges_e": {"Ti144": 2.42}, "gap_eV": {"r²SCAN+rVV10": 2.98, "HSE06-D3(BJ)": 4.13}, "band_edges_from_the_vacuum_eV": {"r²SCAN+rVV10": {"highest_filled": -9.61, "lowest_empty": -6.63}, "HSE06-D3(BJ)": {"highest_filled": -10.48, "lowest_empty": -6.35}}, "dipole_e_Å": -0.02, "positions_Å": "O118 7.54 7.32 17.61; O131 7.54 4.38 18.50; O137 9.43 5.88 19.04; O138 5.65 5.88 19.03; Ti144 7.54 6.17 19.33; F150 7.54 8.07 19.91; F156 7.54 5.75 21.02"}, {"state": "the surface with 2 hfac on its Ti atom and 2 F fewer", "formula": "Ti₄₈C₁₀H₂O₈₈F₃₄", "other_starts_relaxed_by_dft_lie_higher_by_eV": [0.59, 0.63, 0.63, 0.74, 0.86, 1.01, 1.12], "bonded_neighbours_Å": {"Ti144": "O167 1.93, O138 1.94, O137 2.00, O155 2.10, O131 2.12, O181 2.31, F150 1.97"}, "bonds_that_tie_it_to_the_surface_Å": {"Ti144": [1.94, 1.97, 2.0, 2.12]}, "ligands'_bonds_to_metal_atoms_Å": ["hfac: O155–Ti144 2.10, O167–Ti144 1.93", "hfac: O169–Ti141 1.90, O181–Ti144 2.31"], "rise_from_its_starting_place_Å": 0.6, "bader_charges_e": {"Ti144": 2.41, "O155": -1.14, "O167": -1.15, "O169": -1.2, "O181": -1.19, "sum over the ligands": -1.12}, "gap_eV": {"r²SCAN+rVV10": 2.09, "HSE06-D3(BJ)": 2.9}, "dipole_e_Å": 0.76}, {"state": "the surface with 3 hfac on its Ti atom and 3 F fewer", "formula": "Ti₄₈C₁₅H₃O₉₀F₃₉", "other_starts_relaxed_by_dft_lie_higher_by_eV": [0.61, 0.61, 0.77, 0.92], "bonded_neighbours_Å": {"Ti144": "O137 1.73, O166 1.95, O182 1.96, O168 1.96, O194 2.02, O180 2.19"}, "bonds_that_tie_it_to_the_surface_Å": {"Ti144": [1.73]}, "ligands'_bonds_to_metal_atoms_Å": ["hfac: O154–Ti140 2.04, O166–Ti144 1.95", "hfac: O168–Ti144 1.96, O180–Ti144 2.19", "hfac: O182–Ti144 1.96, F185–Ti141 2.32, O194–Ti144 2.02"], "rise_from_its_starting_place_Å": 2.47, "bader_charges_e": {"Ti144": 2.35, "O154": -1.22, "O166": -1.19, "O168": -1.18, "O180": -1.21, "O182": -1.18, "O194": -1.17, "sum over the ligands": -1.85}, "gap_eV": {"r²SCAN+rVV10": 2.47, "HSE06-D3(BJ)": 3.32}, "band_edges_from_the_vacuum_eV": {"r²SCAN+rVV10": {"highest_filled": -7.46, "lowest_empty": -4.99}, "HSE06-D3(BJ)": {"highest_filled": -7.95, "lowest_empty": -4.63}}, "dipole_e_Å": 1.04, "positions_Å": "O137 7.42 8.37 20.19; Ti140 3.91 6.16 19.22; Ti141 11.43 6.20 19.04; Ti144 7.42 7.73 21.80; O154 3.90 5.63 21.19; C155 4.20 4.79 22.07; C156 3.02 4.28 22.93; F157 2.86 5.14 23.95; F158 1.89 4.24 22.23; F159 3.24 3.07 23.44; C160 5.45 4.29 22.44; C161 6.68 4.81 22.07; C162 7.90 3.96 22.51; F163 7.77 2.72 22.04; F164 9.04 4.48 22.07; F165 7.94 3.90 23.85; O166 6.89 5.88 21.44; H167 5.46 3.42 23.08; O168 5.66 8.33 22.42; C169 5.13 8.47 23.56; C170 3.87 9.35 23.56; F171 4.23 10.63 23.73; F172 3.21 9.23 22.42; F173 3.04 9.02 24.57; C174 5.58 7.94 24.76; C175 6.72 7.12 24.77; C176 7.06 6.37 26.08; F177 8.36 6.15 26.18; F178 6.42 5.19 26.08; F179 6.65 7.05 27.16; O180 7.48 6.89 23.81; H181 5.01 8.10 25.66; O182 9.30 7.20 21.83; C183 10.31 7.63 22.45; C184 11.49 6.65 22.42; F185 11.37 5.82 21.33; F186 12.67 7.23 22.35; F187 11.43 5.87 23.49; C188 10.39 8.79 23.19; C189 9.24 9.57 23.32; C190 9.33 10.85 24.18; F191 8.12 11.32 24.46; F192 10.04 11.79 23.57; F193 9.95 10.56 25.34; O194 8.11 9.31 22.84; H195 11.32 9.09 23.66"}, {"state": "Hhfac", "formula": "C₅H₂O₂F₆", "bonded_neighbours_Å": {"H1": "O14 1.01"}, "bader_charges_e": {"H1": 0.65, "O14": -1.16}}, {"state": "HF", "formula": "HF", "bonded_neighbours_Å": {"H1": "F2 0.92"}, "bader_charges_e": {"H1": 0.72, "F2": -0.72}}, {"state": "the surface without its Ti atom and 4 F", "formula": "Ti₄₇O₈₄F₂₀", "other_starts_relaxed_by_dft_lie_higher_by_eV": [0.09, 0.11, 0.27], "bonded_neighbours_Å": {"F151": "Ti123 1.98, Ti141 2.00", "O138": "Ti121 1.79, Ti140 1.85", "O118": "Ti124 1.79, Ti108 1.86", "O131": "Ti123 1.77, Ti121 1.84", "Ti123": "O131 1.77, O111 1.88, O115 1.97, O130 2.08, F151 1.98, F147 1.98", "Ti124": "O114 1.78, O118 1.79, O129 1.93, O127 1.93, O135 2.14", "Ti140": "O120 1.80, O137 1.84, O138 1.85, O134 1.94, O128 2.07", "Ti141": "F148 1.76, F151 2.00, F144 2.04, O134 1.86, O130 1.89, O117 2.06"}, "gap_eV": {"r²SCAN+rVV10": 2.94, "HSE06-D3(BJ)": 4.1}, "dipole_e_Å": 0.5, "positions_Å": "O118 18.85 7.41 17.59; Ti123 9.31 3.95 18.30; Ti124 18.87 9.12 18.12; O131 7.54 3.99 18.49; O138 16.89 5.73 19.19; Ti140 15.12 6.24 19.05; Ti141 11.41 6.06 19.31; F151 9.44 5.80 19.01"}, {"state": "TiF(hfac)₃", "formula": "TiC₁₅H₃O₆F₁₉", "other_starts_relaxed_by_dft_lie_higher_by_eV": [0.08], "bonded_neighbours_Å": {"Ti1": "F2 1.77, O29 2.04, O43 2.04, O15 2.04, O3 2.07, O17 2.07, O31 2.08"}, "bader_charges_e": {"Ti1": 2.39, "F2": -0.57, "O3": -1.18, "O15": -1.16, "O17": -1.18, "O29": -1.16, "O31": -1.18, "O43": -1.16}, "homo_lumo_gap_eV": {"r²SCAN+rVV10": 3.14, "HSE06-D3(BJ)": 3.99}, "positions_Å": "Ti1 11.57 11.28 10.70; F2 12.86 11.26 11.91; O3 9.52 11.06 10.80; C4 8.60 11.89 11.02; C5 7.20 11.36 10.67; F6 6.24 12.26 10.88; F7 6.93 10.27 11.40; F8 7.17 11.00 9.37; C9 8.75 13.17 11.55; C10 10.01 13.56 11.95; C11 10.21 14.92 12.64; F12 10.75 14.76 13.85; F13 9.06 15.58 12.78; F14 11.04 15.68 11.91; O15 11.08 12.90 11.84; H16 7.89 13.80 11.71; O17 10.93 12.71 9.34; C18 11.31 12.99 8.18; C19 10.33 13.89 7.42; F20 10.16 15.04 8.08; F21 9.14 13.28 7.33; F22 10.75 14.17 6.18; C23 12.50 12.59 7.58; C24 13.40 11.87 8.35; C25 14.78 11.49 7.77; F26 15.75 12.00 8.53; F27 14.93 11.95 6.52; F28 14.90 10.16 7.75; O29 13.24 11.47 9.53; H30 12.75 12.89 6.58; O31 11.18 10.14 9.01; C32 10.57 9.05 8.87; C33 10.22 8.74 7.41; F34 9.55 7.59 7.27; F35 11.34 8.67 6.68; F36 9.46 9.72 6.91; C37 10.23 8.15 9.88; C38 10.66 8.43 11.17; C39 10.41 7.42 12.29; F40 11.57 7.03 12.84; F41 9.77 6.33 11.85; F42 9.66 7.98 13.25; O43 11.29 9.45 11.55; H44 9.71 7.24 9.65"}, {"state": "TiF₄", "formula": "TiF₄", "bonded_neighbours_Å": {"Ti1": "F4 1.75, F5 1.75, F3 1.75, F2 1.75"}, "bader_charges_e": {"Ti1": 2.42, "F5": -0.61}}]}, "notes_on_the_results": {"doubts": ["In the surface with 2 hfac on its Ti atom and 2 F fewer the ligands come within 2.9 Å of their periodic images, so its energy is that of a crowded layer.", "In the surface with 3 hfac on its Ti atom and 3 F fewer the ligands come within 2.6 Å of their periodic images, so its energy is that of a crowded layer."]}, "run_times": ["r²SCAN+rVV10 relaxation in our DFT code, with the learned potential PET-MAD choosing the steps, 22 runs (151 to 195 atoms): 128 to 1,470 s each on 16 vCPUs (AMD EPYC, AMD EPYC 9755, Intel Xeon).", "r²SCAN+rVV10 single point in our DFT code, with a search for lower electronic states, 22 runs (151 to 195 atoms): 358 to 2,923 s each on 16 vCPUs (AMD EPYC, AMD EPYC 9755, Intel Xeon).", "search for low forms with the learned potential PET-MAD and D3(BJ), 9 runs (151 to 195 atoms): 2,538 to 7,177 s each on 16 vCPUs (AMD EPYC, Intel Xeon).", "search for low forms with the learned potential PET-MAD and D3(BJ) (156 atoms): 3,564 s on 32 vCPUs (AMD EPYC).", "rev-vdW-DF2 single point in our DFT code, with a search for lower electronic states, 5 runs (151 to 195 atoms): 239 to 622 s each on 16 vCPUs (AMD EPYC 9755, Intel Xeon).", "RPBE single point in our DFT code, with a search for lower electronic states, 5 runs (151 to 195 atoms): 280 to 612 s each on 16 vCPUs (AMD EPYC, AMD EPYC 9755).", "HSE06-D3(BJ) single point in our DFT code, with a search for lower electronic states (156 atoms): 48 s on one H200.", "ωB97M-V single point in our DFT code, with a search for lower electronic states (156 atoms): 125 s on one H200.", "HSE06-D3(BJ) single point in our DFT code, with a search for lower electronic states, 4 runs (151 to 195 atoms): 55 to 58 s each on one H100.", "ωB97M-V single point in our DFT code, with a search for lower electronic states, 4 runs (151 to 195 atoms): 136 to 178 s each on one H100.", "search for a molecule's low forms with the learned potential OrbMol-v2, 4 runs (2 to 44 atoms): 13 to 608 s each on 8 vCPUs (AMD EPYC, Intel Xeon).", "r²SCAN+rVV10 relaxation of a molecule in our DFT code, with the learned potential OrbMol-v2 choosing the steps, 5 runs (2 to 44 atoms): 12 to 305 s each on 16 vCPUs (AMD EPYC, Intel Xeon).", "r²SCAN+rVV10 single point of a molecule in our DFT code, with a search for lower electronic states, 3 runs (15 to 44 atoms): 29 to 452 s each on 16 vCPUs (AMD EPYC, Intel Xeon).", "rev-vdW-DF2 single point of a molecule in our DFT code, with a search for lower electronic states, 2 runs (15 to 44 atoms): 20 to 51 s each on 16 vCPUs (AMD EPYC).", "RPBE single point of a molecule in our DFT code, with a search for lower electronic states, 2 runs (15 to 44 atoms): 13 to 69 s each on 16 vCPUs (AMD EPYC).", "HSE06-D3(BJ) single point of a molecule in our DFT code, with a search for lower electronic states, 3 runs (5 to 44 atoms): 11 to 19 s each on one H200.", "ωB97M-V single point of a molecule in our DFT code, with a search for lower electronic states, 3 runs (5 to 44 atoms): 10 to 39 s each on one H200.", "r²SCAN+rVV10 single point of a molecule in our DFT code, with a search for lower electronic states, 2 runs (2 to 5 atoms): 32 to 60 s each on 8 vCPUs (AMD EPYC).", "rev-vdW-DF2 single point of a molecule in our DFT code, with a search for lower electronic states, 2 runs (2 to 5 atoms): 18 to 32 s each on 8 vCPUs (AMD EPYC).", "RPBE single point of a molecule in our DFT code, with a search for lower electronic states, 2 runs (2 to 5 atoms): 9 to 19 s each on 8 vCPUs (AMD EPYC).", "HSE06-D3(BJ) single point of a molecule in our DFT code, with a search for lower electronic states (2 atoms): 19 s on 8 vCPUs (AMD EPYC).", "ωB97M-V single point of a molecule in our DFT code, with a search for lower electronic states (2 atoms): 66 s on 8 vCPUs (AMD EPYC)."]}